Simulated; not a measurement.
{"step": "C6H6* + O* → cyclo[CCHCHCHCHCH]* + OH*", "abbreviations": {"C6H6": "benzene, C6H6"}, "face": "Mo(321)", "about": "Part of a network of reactions for the thermal atomic layer deposition of Mo on itself. The slab was cut from the crystal at rev-vdW-DF2's lattice (a = 3.149 Å), and is 8.2 Å thick, with its lowest 45% of atoms held. It has narrow (110) terraces, between close-packed steps. In rev-vdW-DF2's tests of this slab with Cl, CO and an adatom, a finer k-mesh than the energies' moved an energy of adsorption by up to 0.02 eV (0.9%), a wider cell (where the site was the same) by 0.010 eV (0.5%), and more held layers by 0.007 eV (0.4%), where the percentages are of those energies' mean size.", "method": "Plane-wave PAW DFT in our DFT code. rev-vdW-DF2 made the structures and vibrations, from starts that learned potentials proposed, and r²SCAN+rVV10, optB88-vdW and RPBE are single points on those structures. optB88-vdW is close kin to rev-vdW-DF2, so their agreement shows little, and RPBE has no dispersion, so it binds large fragments too weakly. A star marks what is adsorbed. Each fragment is alone in its cell on a clean face, where a film that grows is crowded and rough. Energies are electronic, with no zero-point energy unless they say so. The slab is Mo66, with its lowest 30 atoms held, in a cell of 1.11 nm² by 25 Å, with a dipole correction. Its k-mesh is 2×2 shifted for structures and 3×3 for energies, which are extrapolated from a Gaussian smearing of 0.2 eV. Each energy had a search for lower electronic states. rev-vdW-DF2's also tested for a magnet, and the other methods have spin only where it found one. Wavenumbers are with the slab held still, so by the reduced mass the stretch of a bond to one of its atoms is too low, by up to about half where that atom is much the lighter. Reactants and products are each at their lowest found, and apart, from runs that aren't among those timed here. Atoms count as bonded within 1.22 times the sum of their covalent radii plus 0.1 Å, and hollows of different stacking aren't told apart.", "search": "The learned potential PET-MAD began 18 scans and 40 guesses with the bonds half made, and refined the lowest, which it also tried at 24 other places. Another learned potential climbed from 32 copies of the lowest tops. DFT tried 4 of the lowest paths, and a lower one may exist. Moves between sites and conformers are taken to be faster than the step. One calculator jumped between all these structures, which is the likely cause of any warning on its trajectory's energy.", "known_errors": ["Against 15 barriers of small molecules on Ru, Rh, Ir and NiAl, derived from measurements (three are those of functionals that match molecular beams, one of them RPBE), the mean absolute error was 0.41 eV (46% of the mean size) in rev-vdW-DF2, 0.50 (55%) in r²SCAN+rVV10, 0.35 (39%) in optB88-vdW and 0.16 (18%) in RPBE. On average rev-vdW-DF2 put the 7 from the gas 0.56 eV (77%) too low, the 5 splittings on the surface 0.29 eV (31%) too low and the 3 recombinations 0.28 eV (22%) too high. In rev-vdW-DF2, 29 differences between them of over 0.2 eV (0.87 on average) were 58% off, and 86% had the right sign. So rev-vdW-DF2 missed our pass mark (0.2 eV and 25%, with differences under 50% off and 85% right in sign). RPBE met it. Trends between faces are barely tested. No measured case had a halogen, a precursor or a large ligand, or was on Mo or a silicide.", "A random 162 steps were searched again on PET-MAD alone, about three times as hard and from another seed. In rev-vdW-DF2 its top was over 0.1 eV lower (about 14% of a typical barrier) in 24, and that much higher in 11. Only 10 of the lower ones were converged saddles that lead to the products, and those were at most 0.5 eV lower.", "As a test of the program alone, VASP made r²SCAN+rVV10 single points on the same structures for 1099 steps of smaller fragments without spin. Its barriers differed from our DFT code's by a mean 0.004 eV (0.6% of their mean size), and by at most 0.03."], "outcome": "The top is a saddle that was converged on DFT's forces, with a negative curvature along its mode. DFT relaxations from its two sides gave the structures before and after it. Those could stop at 0.05 eV/Å, so either may be a shelf and no true minimum.", "top_above_the_reactants_eV": {"rev-vdW-DF2": 1.39, "r²SCAN+rVV10": 1.47, "optB88-vdW": 1.37, "RPBE": 1.15, "range": "0.32 eV, 24% of their mean size (0.10 eV without RPBE)"}, "reaction_energy_eV": {"rev-vdW-DF2": 0.59, "r²SCAN+rVV10": 0.63, "optB88-vdW": 0.65, "RPBE": 0.65, "range": "0.06 eV, 10% of their mean size (0.06 eV without RPBE)", "signs": "agree"}, "rates": {"about": "By transition-state theory, at kT/h over the highest in free energy of the top and the two sides, with no tunnelling, diffusion or count of equivalent paths. Where two fragments meet, a constant is per site, and is to be multiplied by both coverages. The adsorbate's atoms vibrate harmonically on a rigid slab, with imaginary modes and those under 50 cm⁻¹ raised to that, which understates the entropy of what is loosely bound.", "°C": [200, 300, 400], "forward": {"rev-vdW-DF2_zero_point_change_to_the_top_eV": -0.06, "rev-vdW-DF2_prefactor_over_the_top_at_300_°C_per_s": "1.5e+13", "log10_rate_constant_per_s": {"rev-vdW-DF2": [-1.0, 1.5, 3.3], "r²SCAN+rVV10": [-1.9, 0.8, 2.7], "optB88-vdW": [-0.8, 1.7, 3.4], "RPBE": [1.5, 3.6, 5.0], "range": [3.4, 2.8, 2.3], "range_without_RPBE": [1.1, 0.9, 0.7]}}, "backward": {"rev-vdW-DF2_zero_point_change_to_the_top_eV": -0.01, "rev-vdW-DF2_prefactor_over_the_top_at_300_°C_per_s": "8.3e+12", "log10_rate_constant_per_s": {"rev-vdW-DF2": [4.5, 6.0, 7.0], "r²SCAN+rVV10": [4.1, 5.6, 6.7], "optB88-vdW": [5.3, 6.7, 7.6], "RPBE": [7.8, 8.7, 9.3], "range": [3.7, 3.1, 2.6], "range_without_RPBE": [1.2, 1.1, 0.9]}}}, "in_rev-vdW-DF2": {"apart": {"C6H6*": "C to 2 Mo (×4); C to 1 Mo (×2)", "O*": "O to 3 Mo", "cyclo[CCHCHCHCHCH]*": "C to 3 Mo; C to 1 Mo (×3); C to 2 Mo (×2); H to 1 Mo", "OH*": "O to 2 Mo"}, "along_the_path": {"before": {"eV_against_the_top_on_the_structures_mesh": -1.05, "parting_C9–H10_Å": 1.09, "forming_H10–O13_Å": 2.44, "bonded": "C to 1 Mo (×5); C to 2 Mo; O to 2 Mo"}, "top": {"eV_against_the_top_on_the_structures_mesh": 0.0, "parting_C9–H10_Å": 1.55, "forming_H10–O13_Å": 1.2, "bonded": "C to 1 Mo (×4); C to 2 Mo (×2); H to 1 Mo; O to 2 Mo"}, "after": {"eV_against_the_top_on_the_structures_mesh": -0.54, "parting_C9–H10_Å": 2.92, "forming_H10–O13_Å": 0.97, "bonded": "C to 1 Mo (×4); C to 2 Mo (×2); O to 2 Mo"}}, "at_the_top": {"bonds_to_the_slab_Å": {"C1–Mo(s)": [2.39], "C3–Mo(s)": [2.33, 2.68], "C5–Mo(s)": [2.37], "C7–Mo(s)": [2.36], "C9–Mo(s)": [2.26, 2.29], "H10–Mo(s)": [2.0], "C11–Mo(s)": [2.36], "O13–Mo(s)": [1.99, 2.1]}, "own_bonds_Å": {"C1–C3": 1.43, "C3–C5": 1.43, "C5–C7": 1.41, "C7–C9": 1.44, "C1–C11": 1.41, "C9–C11": 1.45, "H10–O13": 1.2}, "bader_charge_e": -1.45, "bader_charges_e": {"C1": -0.1, "C3": -0.21, "C5": -0.1, "C7": -0.1, "C9": -0.44, "C11": -0.12, "O13": -1.1}, "work_function_eV": {"clean": 4.45, "with_it": 4.09}, "d_band_centre_of_the_bonded_atoms_when_clean_eV": -0.15, "largest_move_of_a_slab_atom_Å": 0.3, "wavenumbers_cm-1": "1361i 76 94 149 167 250 287 309 409 416 440 527 589 598 621 779 825 836 886 902 947 952 968 991 1027 1104 1129 1258 1323 1371 1390 1419 1444 1550 2920 3057 3072 3080 3086", "structure_Å": "C1 0.00 0.00 2.34; H2 -1.03 -0.34 2.48; C3 0.28 1.40 2.24; H4 -0.52 2.13 2.46; C5 1.64 1.84 2.15; H6 1.85 2.91 2.12; C7 2.68 0.91 2.02; H8 3.71 1.26 1.89; C9 2.40 -0.50 1.94; H10 3.57 -1.52 2.04; C11 1.05 -0.94 2.19; H12 0.82 -2.01 2.25; O13 4.36 -2.31 1.62; Mo(s) 1.14 0.46 0.29; Mo(s) -0.88 2.33 0.00; Mo(s) 3.20 -1.49 0.07; Mo(s) 5.18 -3.34 0.12"}}, "run_times": ["a search for a fragment's poses with the learned potential PET-MAD (78 atoms): 1,181 s on 16 vCPUs (Intel Xeon).", "a search for a step's saddles with the learned potential PET-MAD (79 atoms): 607 s on 16 vCPUs (Intel Xeon).", "rev-vdW-DF2 search for a saddle and its ends in our DFT code, with the learned potential PET-MAD choosing the steps, 2 runs (79 atoms): 457 to 2,912 s each on 16 vCPUs (AMD EPYC, Intel Xeon).", "rev-vdW-DF2 relaxation of a slab in our DFT code (66 atoms): 29 s on 16 vCPUs (AMD EPYC).", "rev-vdW-DF2 single point on a slab in our DFT code, with a search for lower electronic states, 3 runs (66 to 79 atoms): 16 to 807 s each on 16 vCPUs (AMD EPYC, Intel Xeon).", "r²SCAN+rVV10 single point on a slab in our DFT code, with a search for lower electronic states, 2 runs (66 to 79 atoms): 117 to 448 s each on 16 vCPUs (AMD EPYC, Intel Xeon).", "optB88-vdW single point on a slab in our DFT code, with a search for lower electronic states, 2 runs (66 to 79 atoms): 36 to 69 s each on 16 vCPUs (AMD EPYC).", "RPBE single point on a slab in our DFT code, with a search for lower electronic states, 2 runs (66 to 79 atoms): 34 to 46 s each on 16 vCPUs (AMD EPYC).", "searches for saddles and their ends with a learned potential, and not DFT (79 atoms): 17 s on one shared H100.", "rev-vdW-DF2 force constants of an adsorbate by finite differences in our DFT code, 3 runs (79 atoms): 342 to 1,061 s each on 16 vCPUs (AMD EPYC, Intel Xeon)."]}